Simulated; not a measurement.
{"formula": "Ti2V(PO4)3", "space_group": "R-3c", "property": "orbital make-up of the electronic states", "method": {"name": "r²SCAN+U (U = 1.4 eV on Ti and 1 eV on V), with Löwdin's projections of the states", "program": "our DFT code", "known_error": "In our tests on eleven compounds of Cr to Ni, VASP's U, which acts on other orbitals than our DFT code's, gave the d states 1 to 9 points more of the valence edge, in one made the lowest empty state another band's, and moved the d states' centre up by up to 0.4 eV and the anion's p down by up to 0.6 in the five where those were compared, while another choice of orbitals often changes a share by 10 to 60% of itself."}, "notes": ["Our DFT code projects the states on free atoms' orbitals, made orthogonal by Löwdin's method, and our own script averages over energy, so counts and shares are approximate.", "A shell's centre is the mean energy of the middle 80% of its filled states, over all its element's atoms, and its marks are the means around their 10% and 90% points. Its count includes its share of the bonds, so a formally empty shell has one too.", "What a shell has below the lowest energy that is counted, as in the 2s bands of N, O and F, is left out, so its count can be short.", "Energies are from the valence-band top, and states are counted down to −12 eV. A shell may have gaps between its marks, so its centre is a mean and needn't be a level. Weight in a distant band can pull a mark far out, and the centre too.", "The U lowers the filled states of the shell that it acts on and raises the empty ones, so these figures depend on its size.", "The shares of the highest filled and the lowest empty state are means over any states that are degenerate with them. Those within 0.3 eV can differ, since a flatter band nearby can outweigh that state.", "The rest of the states lies in shells that aren't named, such as most elements' outer s, or in no orbital, as between the atoms. Most metals' empty p shells aren't projected on, so their neighbours' counts and shares take in part of that weight.", "The remaining notes are on the crystal's structure and ground state.", "In our tests on oxides, the gap in r²SCAN with a U missed measured ones by 0.5 eV on average, and was about as often too wide as too narrow.", "r²SCAN+U can choose the wrong magnetic order, or give one to a crystal that really has none."], "caution": "The crystal's structure or ground state is in some doubt; see the notes after the results.", "values": {"filled_shells": {"Ti 3d": {"electrons_per_atom": 2.0, "centre_eV": -5.2, "lower_mark_eV": -9.3, "upper_mark_eV": -0.1}, "V 3d": {"electrons_per_atom": 3.4, "centre_eV": -1.22, "lower_mark_eV": -6.0, "upper_mark_eV": -0.6}, "P 3p": {"electrons_per_atom": 1.0, "centre_eV": -8.01, "lower_mark_eV": -9.0, "upper_mark_eV": -5.3}, "O 2p": {"electrons_per_atom": 5.0, "centre_eV": -5.73, "lower_mark_eV": -9.2, "upper_mark_eV": -3.4}}, "shares_within_0.3_eV_of_the_valence_band_top_percent": {"Ti 3d": 85, "O 2p": 8, "P 3p": 2, "V 3d": 1, "the rest": 5}, "shares_within_0.3_eV_of_the_conduction_band_bottom_percent": {"Ti 3d": 80, "O 2p": 16, "V 3d": 1, "the rest": 3}, "shares_of_the_highest_filled_state_percent": {"Ti 3d": 86, "O 2p": 9, "P 3p": 2, "the rest": 3}, "shares_of_the_lowest_empty_state_percent": {"Ti 3d": 79, "O 2p": 15, "V 3d": 1, "the rest": 4}, "other_spins_edge_below_the_valence_band_top_eV": 0.57, "other_spins_edge_above_the_conduction_band_bottom_eV": 1.24, "top_and_bottom_have_opposite_spins": false}, "structure": {"cell": {"a": 8.616, "c": 20.692}, "sites": [["Ti", "12c", 0, 0, 0.1436], ["V", "6b", 0, 0, 0], ["P", "18e", 0.2939, 0, 0.25], ["O", "36f", 0.0062, 0.1964, 0.3105], ["O", "36f", 0.0185, 0.1847, 0.9235]], "relaxed_in": "r²SCAN+U (U = 1.4 eV on Ti and 1 eV on V)", "starting_structure": "a calculated one from the Materials Project"}, "ground_state": {"method": "r²SCAN+U", "program": "our DFT code", "energy_above_hull_meV_per_atom": 15, "magnetic_order": "ferrimagnetic", "kind_of_order_is_decided_in_this_method": false}, "notes_on_the_results": {"notes": ["The remaining notes are on the crystal's structure and ground state.", "The magnetic order is undecided, since the lowest states are too close to rank with confidence.", "The electrons with a U may settle in several states, and this is the lowest that a search found in this cell."]}, "run_times": {"this_property": ["Our DFT code, r²SCAN+U single point with density of states (36 atoms, 4×4×4 k-mesh, 8×8×8 k-mesh for the density of states, spin-polarised): 88 s on 16 vCPUs (AMD EPYC)."]}}